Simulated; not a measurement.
{"material": "amorphous Hf₀.₇B₀.₃O₁.₅₉N₀.₁₈ on 4H-SiC", "family": "amorphous insulators on GaN and silicon carbide", "design": {"channel": "4H-SiC", "host": "Hf", "guest": "B", "share": 0.3, "nitrogen": 0.1}, "what": "one periodic stack of amorphous Hf₀.₇B₀.₃O₁.₅₉N₀.₁₈ and 4H-SiC(0001), with two interfaces", "formula": "Hf26B11C120H24N7O70Si120", "method": "Quenched from the melt with the learned potential PET-MAD, and partly relaxed in r²SCAN with the channel's inner planes held. The barriers use this stack's line-up, HSE06 edges for the channel, and dielectric-dependent PBE0 edges for the vibrating glass. The channel is two mirrored halves, whose backs are capped with hydrogen and face each other across a gap.", "check_against_measurements": {"summary": "Barriers for holes were compared with 18 photoemission values from three groups, mostly of simple oxides on GaN. A change of insulator within one group's values was 0.63 eV off, against 1.03 eV for predicting no change, but among the metal oxides alone it was hardly better than predicting no change. Barriers for electrons failed the same check (1.6 eV off, no better than no change), and oxynitrides, the interface's own dipole and the other properties are unchecked.", "properties": {"barrier for holes": {"bar": "missed, with an error in a change of 0.63 eV, where 0.5 was allowed and predicting no change gives 1.03", "least_change_taken_as_resolved": "0.65 eV"}}, "failed": {"barrier for electrons": "an error in a change of 1.63 eV, against a bar of 0.50 and 1.60 for predicting no change"}}, "known_limit": "Against 12 measured cases on GaN and SiC, ten of this method's conduction edges were within about 0.8 eV, as often high as low. MgO's was about 3 eV too low, and that of an oxide of Al and Ti 1.5 eV too high. So a change in the barrier for electrons between insulators was no better than predicting none.", "caveats": ["By our own rule, a cell is partly crystallised if its cations' strongest Bragg peak is over half a perfect crystal's. Glassy ones have 0.15 to 0.4 of it, and some lie between.", "The hybrid's gaps of these glasses can miss those of real films by about 2 eV either way. Silica's is 9.9 eV against a measured 8.9 (Afanas'ev and Stesmans, 2000), and MgO's barriers on GaN are 2.3 eV for holes and 0.1 for electrons, against a measured 1.2 and 2.8 (Supardan and colleagues, 2019)."], "against_photoemission": "This very pair wasn't compared. In the check's HfO₂ on 4H-SiC, the insulator's conduction edge over the channel's valence edge is 0.23 eV above one group's measured value, and the barrier for holes is 0.57 eV above one group's measured value. Nitrogen moves the valence edge, and this design may miss by another amount.", "quench_ps": 13.8, "partly_crystallised": false, "strongest_bragg_peak_of_the_cations": 0.238, "barriers_ev": {"electrons": 0.572, "holes": 2.001}, "r2scan_gap_at_one_k_point_ev": 2.837, "largest_force_left_ev_angstrom": 0.14, "structure_from_learned_potential": {"lattice_angstrom": [[9.228, 5.328, 0.0], [-9.228, 5.328, 0.0], [0.0, 0.0, 45.579]], "sites_fractional": [["Si", 0.9895, 0.5008, 0.6017], ["Si", 0.163, 0.8388, 0.6016], ["Si", 0.9952, 0.0019, 0.601], ["Si", 0.1637, 0.3335, 0.6013], ["Si", 0.3233, 0.6651, 0.6035], ["Si", 0.3318, 0.1696, 0.6004], ["Si", 0.4932, 0.503, 0.6009], ["Si", 0.6622, 0.8382, 0.6024], ["Si", 0.496, 0.0016, 0.6021], ["Si", 0.665, 0.3382, 0.5996], ["Si", 0.825, 0.6703, 0.6022], ["Si", 0.8291, 0.1703, 0.6016], ["C", 0.1588, 0.6679, 0.5887], ["C", 0.3307, 0.0019, 0.5872], ["C", 0.1628, 0.1671, 0.5872], ["C", 0.3275, 0.5018, 0.5875], ["C", 0.4939, 0.8324, 0.5885], ["C", 0.4979, 0.337, 0.5874], ["C", 0.6614, 0.671, 0.5878], ["C", 0.8297, 0.0032, 0.5878], ["C", 0.6628, 0.1694, 0.5875], ["C", 0.8292, 0.5056, 0.5869], ["C", 0.9947, 0.8345, 0.588], ["C", 0.9966, 0.3367, 0.5883], ["Si", 0.1653, 0.6668, 0.5467], ["Si", 0.333, 0.0, 0.5461], ["Si", 0.1658, 0.1665, 0.546], ["Si", 0.3324, 0.5008, 0.5463], ["Si", 0.4988, 0.8326, 0.5468], ["Si", 0.4997, 0.3339, 0.5459], ["Si", 0.6657, 0.6678, 0.5463], ["Si", 0.8326, 0.0004, 0.5462], ["Si", 0.6658, 0.1668, 0.5461], ["Si", 0.8331, 0.5015, 0.5458], ["Si", 0.9991, 0.8332, 0.5463], ["Si", 0.9995, 0.3341, 0.5464], ["C", 0.1667, 0.5, 0.5323], ["C", 0.3333, 0.8333, 0.5323], ["C", 0.1667, 1.0, 0.5323], ["C", 0.3333, 0.3333, 0.5323], ["C", 0.5, 0.6667, 0.5323], ["C", 0.5, 0.1667, 0.5323], ["C", 0.6667, 0.5, 0.5323], ["C", 0.8333, 0.8333, 0.5323], ["C", 0.6667, 1.0, 0.5323], ["C", 0.8333, 0.3333, 0.5323], ["C", 0.0, 0.6667, 0.5323], ["C", 0.0, 0.1667, 0.5323], ["Si", 0.1667, 0.5, 0.4908], ["Si", 0.3333, 0.8333, 0.4908], ["Si", 0.1667, 1.0, 0.4908], ["Si", 0.3333, 0.3333, 0.4908], ["Si", 0.5, 0.6667, 0.4908], ["Si", 0.5, 0.1667, 0.4908], ["Si", 0.6667, 0.5, 0.4908], ["Si", 0.8333, 0.8333, 0.4908], ["Si", 0.6667, 1.0, 0.4908], ["Si", 0.8333, 0.3333, 0.4908], ["Si", 0.0, 0.6667, 0.4908], ["Si", 0.0, 0.1667, 0.4908], ["C", 0.1667, 0.6667, 0.4769], ["C", 0.3333, 0.0, 0.4769], ["C", 0.1667, 0.1667, 0.4769], ["C", 0.3333, 0.5, 0.4769], ["C", 0.5, 0.8333, 0.4769], ["C", 0.5, 0.3333, 0.4769], ["C", 0.6667, 0.6667, 0.4769], ["C", 0.8333, 0.0, 0.4769], ["C", 0.6667, 0.1667, 0.4769], ["C", 0.8333, 0.5, 0.4769], ["C", 0.0, 0.8333, 0.4769], ["C", 0.0, 0.3333, 0.4769], ["Si", 0.1667, 0.6667, 0.4355], ["Si", 0.3333, 0.0, 0.4355], ["Si", 0.1667, 0.1667, 0.4355], ["Si", 0.3333, 0.5, 0.4355], ["Si", 0.5, 0.8333, 0.4355], ["Si", 0.5, 0.3333, 0.4355], ["Si", 0.6667, 0.6667, 0.4355], ["Si", 0.8333, 0.0, 0.4355], ["Si", 0.6667, 0.1667, 0.4355], ["Si", 0.8333, 0.5, 0.4355], ["Si", 0.0, 0.8333, 0.4355], ["Si", 0.0, 0.3333, 0.4355], ["C", 1.0, 0.5, 0.4218], ["C", 0.1667, 0.8333, 0.4218], ["C", 0.0, 0.0, 0.4218], ["C", 0.1667, 0.3333, 0.4218], ["C", 0.3333, 0.6667, 0.4218], ["C", 0.3333, 0.1667, 0.4218], ["C", 0.5, 0.5, 0.4218], ["C", 0.6667, 0.8333, 0.4218], ["C", 0.5, 1.0, 0.4218], ["C", 0.6667, 0.3333, 0.4218], ["C", 0.8333, 0.6667, 0.4218], ["C", 0.8333, 0.1667, 0.4218], ["Si", 1.0, 0.5, 0.3803], ["Si", 0.1667, 0.8333, 0.3803], ["Si", 0.0, 0.0, 0.3803], ["Si", 0.1667, 0.3333, 0.3803], ["Si", 0.3333, 0.6667, 0.3803], ["Si", 0.3333, 0.1667, 0.3803], ["Si", 0.5, 0.5, 0.3803], ["Si", 0.6667, 0.8333, 0.3803], ["Si", 0.5, 1.0, 0.3803], ["Si", 0.6667, 0.3333, 0.3803], ["Si", 0.8333, 0.6667, 0.3803], ["Si", 0.8333, 0.1667, 0.3803], ["C", 0.1667, 0.6667, 0.3664], ["C", 0.3333, 0.0, 0.3664], ["C", 0.1667, 0.1667, 0.3664], ["C", 0.3333, 0.5, 0.3664], ["C", 0.5, 0.8333, 0.3664], ["C", 0.5, 0.3333, 0.3664], ["C", 0.6667, 0.6667, 0.3664], ["C", 0.8333, 0.0, 0.3664], ["C", 0.6667, 0.1667, 0.3664], ["C", 0.8333, 0.5, 0.3664], ["C", 0.0, 0.8333, 0.3664], ["C", 0.0, 0.3333, 0.3664], ["H", 0.1667, 0.6667, 0.343], ["H", 0.3333, 0.0, 0.343], ["H", 0.1667, 0.1667, 0.343], ["H", 0.3333, 0.5, 0.343], ["H", 0.5, 0.8333, 0.343], ["H", 0.5, 0.3333, 0.343], ["H", 0.6667, 0.6667, 0.343], ["H", 0.8333, 0.0, 0.343], ["H", 0.6667, 0.1667, 0.343], ["H", 0.8333, 0.5, 0.343], ["H", 0.0, 0.8333, 0.343], ["H", 0.0, 0.3333, 0.343], ["Si", 0.9974, 0.4921, 0.9993], ["Si", 0.1647, 0.8306, 0.0012], ["Si", 0.0006, 0.0011, 0.0003], ["Si", 0.171, 0.3375, 0.9989], ["Si", 0.3334, 0.6681, 0.0008], ["Si", 0.3368, 0.1671, 0.0006], ["Si", 0.4998, 0.5019, 0.0005], ["Si", 0.667, 0.8331, 0.0002], ["Si", 0.4993, 0.9978, 0.9985], ["Si", 0.662, 0.3312, 0.9983], ["Si", 0.8333, 0.6633, 0.0001], ["Si", 0.8349, 0.1719, 0.9998], ["C", 0.1629, 0.6629, 0.0133], ["C", 0.3327, 0.9975, 0.0137], ["C", 0.169, 0.1686, 0.0132], ["C", 0.3347, 0.5024, 0.0141], ["C", 0.5002, 0.8338, 0.014], ["C", 0.5003, 0.3344, 0.0137], ["C", 0.669, 0.6673, 0.0138], ["C", 0.8337, 0.0025, 0.0127], ["C", 0.6647, 0.1666, 0.0128], ["C", 0.8313, 0.4956, 0.013], ["C", 0.9983, 0.8318, 0.0139], ["C", 0.0025, 0.3325, 0.0142], ["Si", 0.1657, 0.6656, 0.0552], ["Si", 0.3334, 0.9995, 0.0552], ["Si", 0.1672, 0.1674, 0.0549], ["Si", 0.3335, 0.5003, 0.0553], ["Si", 0.5001, 0.8337, 0.0552], ["Si", 0.5003, 0.3335, 0.0552], ["Si", 0.6671, 0.6667, 0.0552], ["Si", 0.8334, 0.0008, 0.0549], ["Si", 0.6662, 0.1669, 0.0547], ["Si", 0.8326, 0.4986, 0.0548], ["Si", 0.9995, 0.8329, 0.0553], ["Si", 0.0006, 0.3333, 0.0552], ["C", 0.1667, 0.5, 0.0689], ["C", 0.3333, 0.8333, 0.0689], ["C", 0.1667, 1.0, 0.0689], ["C", 0.3333, 0.3333, 0.0689], ["C", 0.5, 0.6667, 0.0689], ["C", 0.5, 0.1667, 0.0689], ["C", 0.6667, 0.5, 0.0689], ["C", 0.8333, 0.8333, 0.0689], ["C", 0.6667, 1.0, 0.0689], ["C", 0.8333, 0.3333, 0.0689], ["C", 0.0, 0.6667, 0.0689], ["C", 0.0, 0.1667, 0.0689], ["Si", 0.1667, 0.5, 0.1105], ["Si", 0.3333, 0.8333, 0.1105], ["Si", 0.1667, 1.0, 0.1105], ["Si", 0.3333, 0.3333, 0.1105], ["Si", 0.5, 0.6667, 0.1105], ["Si", 0.5, 0.1667, 0.1105], ["Si", 0.6667, 0.5, 0.1105], ["Si", 0.8333, 0.8333, 0.1105], ["Si", 0.6667, 1.0, 0.1105], ["Si", 0.8333, 0.3333, 0.1105], ["Si", 0.0, 0.6667, 0.1105], ["Si", 0.0, 0.1667, 0.1105], ["C", 0.1667, 0.6667, 0.1243], ["C", 0.3333, 0.0, 0.1243], ["C", 0.1667, 0.1667, 0.1243], ["C", 0.3333, 0.5, 0.1243], ["C", 0.5, 0.8333, 0.1243], ["C", 0.5, 0.3333, 0.1243], ["C", 0.6667, 0.6667, 0.1243], ["C", 0.8333, 0.0, 0.1243], ["C", 0.6667, 0.1667, 0.1243], ["C", 0.8333, 0.5, 0.1243], ["C", 0.0, 0.8333, 0.1243], ["C", 0.0, 0.3333, 0.1243], ["Si", 0.1667, 0.6667, 0.1657], ["Si", 0.3333, 0.0, 0.1657], ["Si", 0.1667, 0.1667, 0.1657], ["Si", 0.3333, 0.5, 0.1657], ["Si", 0.5, 0.8333, 0.1657], ["Si", 0.5, 0.3333, 0.1657], ["Si", 0.6667, 0.6667, 0.1657], ["Si", 0.8333, 0.0, 0.1657], ["Si", 0.6667, 0.1667, 0.1657], ["Si", 0.8333, 0.5, 0.1657], ["Si", 0.0, 0.8333, 0.1657], ["Si", 0.0, 0.3333, 0.1657], ["C", 1.0, 0.5, 0.1794], ["C", 0.1667, 0.8333, 0.1794], ["C", 0.0, 0.0, 0.1794], ["C", 0.1667, 0.3333, 0.1794], ["C", 0.3333, 0.6667, 0.1794], ["C", 0.3333, 0.1667, 0.1794], ["C", 0.5, 0.5, 0.1794], ["C", 0.6667, 0.8333, 0.1794], ["C", 0.5, 1.0, 0.1794], ["C", 0.6667, 0.3333, 0.1794], ["C", 0.8333, 0.6667, 0.1794], ["C", 0.8333, 0.1667, 0.1794], ["Si", 1.0, 0.5, 0.221], ["Si", 0.1667, 0.8333, 0.221], ["Si", 0.0, 0.0, 0.221], ["Si", 0.1667, 0.3333, 0.221], ["Si", 0.3333, 0.6667, 0.221], ["Si", 0.3333, 0.1667, 0.221], ["Si", 0.5, 0.5, 0.221], ["Si", 0.6667, 0.8333, 0.221], ["Si", 0.5, 1.0, 0.221], ["Si", 0.6667, 0.3333, 0.221], ["Si", 0.8333, 0.6667, 0.221], ["Si", 0.8333, 0.1667, 0.221], ["C", 0.1667, 0.6667, 0.2348], ["C", 0.3333, 0.0, 0.2348], ["C", 0.1667, 0.1667, 0.2348], ["C", 0.3333, 0.5, 0.2348], ["C", 0.5, 0.8333, 0.2348], ["C", 0.5, 0.3333, 0.2348], ["C", 0.6667, 0.6667, 0.2348], ["C", 0.8333, 0.0, 0.2348], ["C", 0.6667, 0.1667, 0.2348], ["C", 0.8333, 0.5, 0.2348], ["C", 0.0, 0.8333, 0.2348], ["C", 0.0, 0.3333, 0.2348], ["H", 0.1667, 0.6667, 0.2583], ["H", 0.3333, 0.0, 0.2583], ["H", 0.1667, 0.1667, 0.2583], ["H", 0.3333, 0.5, 0.2583], ["H", 0.5, 0.8333, 0.2583], ["H", 0.5, 0.3333, 0.2583], ["H", 0.6667, 0.6667, 0.2583], ["H", 0.8333, 0.0, 0.2583], ["H", 0.6667, 0.1667, 0.2583], ["H", 0.8333, 0.5, 0.2583], ["H", 0.0, 0.8333, 0.2583], ["H", 0.0, 0.3333, 0.2583], ["B", 0.1898, 0.369, 0.7563], ["O", 0.8067, 0.6705, 0.6382], ["O", 0.4697, 0.3965, 0.8212], ["O", 0.9943, 0.9939, 0.6375], ["O", 0.7709, 0.0092, 0.8709], ["B", 0.6904, 0.0746, 0.7849], ["Hf", 0.1947, 0.0102, 0.8757], ["O", 0.1521, 0.8252, 0.9641], ["O", 0.8927, 0.7187, 0.8009], ["O", 0.9599, 0.6874, 0.7446], ["O", 0.0935, 0.5743, 0.908], ["O", 0.3427, 0.038, 0.9105], ["Hf", 0.6481, 0.5271, 0.935], ["O", 0.6752, 0.58, 0.8577], ["O", 0.1931, 0.6953, 0.7004], ["O", 0.7895, 0.0613, 0.8027], ["Hf", 0.1258, 0.8288, 0.7166], ["O", 0.1491, 0.352, 0.9003], ["O", 0.4005, 0.6511, 0.9139], ["O", 0.5987, 0.0001, 0.9068], ["O", 0.9613, 0.3196, 0.8508], ["O", 0.7913, 0.4592, 0.68], ["O", 0.6873, 0.3643, 0.6362], ["Hf", 0.326, 0.2156, 0.7253], ["O", 0.1183, 0.1686, 0.8646], ["Hf", 0.3281, 0.8395, 0.6624], ["O", 0.8183, 0.1702, 0.6372], ["O", 0.6603, 0.8278, 0.9645], ["O", 0.8406, 0.2003, 0.964], ["O", 0.0507, 0.2632, 0.7525], ["O", 0.2875, 0.9864, 0.6911], ["B", 0.8904, 0.0192, 0.7902], ["Hf", 0.5329, 0.9941, 0.7341], ["Hf", 0.6747, 0.0336, 0.6654], ["O", 0.6837, 0.6724, 0.6912], ["Hf", 0.0572, 0.7531, 0.8261], ["O", 0.0052, 0.8637, 0.6887], ["Hf", 0.2163, 0.507, 0.9316], ["O", 0.8485, 0.9245, 0.7676], ["N", 0.2207, 0.5224, 0.7623], ["B", 0.1643, 0.5687, 0.7827], ["N", 0.4976, 0.9935, 0.6393], ["B", 0.2528, 0.9381, 0.7665], ["O", 0.3031, 0.3462, 0.7531], ["O", 0.3457, 0.1568, 0.9644], ["B", 0.8863, 0.3259, 0.9479], ["O", 0.8351, 0.6472, 0.9634], ["O", 0.9982, 0.8777, 0.8543], ["B", 0.6398, 0.9979, 0.8775], ["B", 0.8637, 0.5359, 0.7437], ["B", 0.1462, 0.2312, 0.8927], ["N", 0.4986, 0.9932, 0.9608], ["Hf", 0.7894, 0.7172, 0.7675], ["O", 0.006, 0.0704, 0.8078], ["Hf", 0.5554, 0.369, 0.8636], ["O", 0.7048, 0.3207, 0.864], ["O", 0.2516, 0.9321, 0.7964], ["N", 0.4975, 0.3509, 0.6991], ["O", 0.242, 0.873, 0.8514], ["O", 0.184, 0.3592, 0.9636], ["B", 0.8206, 0.436, 0.6519], ["O", 0.1182, 0.6208, 0.8019], ["Hf", 0.4228, 0.0146, 0.829], ["Hf", 0.9089, 0.4234, 0.8802], ["Hf", 0.0078, 0.6554, 0.9363], ["O", 0.1723, 0.8594, 0.6379], ["Hf", 0.1931, 0.4699, 0.6674], ["O", 0.3333, 0.6769, 0.9646], ["O", 0.3301, 0.172, 0.636], ["O", 0.9552, 0.6093, 0.8571], ["O", 0.0159, 0.3554, 0.6902], ["O", 0.3039, 0.8627, 0.749], ["Hf", 0.538, 0.1455, 0.9308], ["O", 0.9538, 0.4847, 0.6387], ["N", 0.9876, 0.4729, 0.9607], ["O", 0.5322, 0.3531, 0.9077], ["O", 0.0131, 0.9994, 0.9647], ["O", 0.3398, 0.5339, 0.699], ["N", 0.8747, 0.414, 0.7383], ["O", 0.4878, 0.5012, 0.6364], ["O", 0.5476, 0.9857, 0.8556], ["Hf", 0.9049, 0.2539, 0.7241], ["O", 0.7271, 0.104, 0.7558], ["Hf", 0.174, 0.0114, 0.9416], ["O", 0.1664, 0.3284, 0.6369], ["Hf", 0.6568, 0.3305, 0.7182], ["O", 0.0559, 0.8454, 0.9095], ["O", 0.175, 0.1457, 0.9107], ["Hf", 0.3411, 0.6697, 0.7271], ["O", 0.3856, 0.1543, 0.852], ["O", 0.5612, 0.0539, 0.7942], ["O", 0.6791, 0.8596, 0.6389], ["O", 0.5179, 0.8081, 0.7472], ["O", 0.8352, 0.3065, 0.9195], ["B", 0.5303, 0.5071, 0.8053], ["Hf", 0.518, 0.827, 0.9377], ["O", 0.686, 0.1617, 0.7026], ["Hf", 0.8233, 0.8411, 0.669], ["O", 0.6472, 0.328, 0.9615], ["Hf", 0.9324, 0.13, 0.8436], ["O", 0.1886, 0.9969, 0.7491], ["O", 0.7203, 0.5137, 0.7468], ["O", 0.1796, 0.1757, 0.6953], ["O", 0.4889, 0.1647, 0.7404], ["O", 0.7054, 0.7054, 0.9121], ["N", 0.294, 0.6558, 0.6407], ["O", 0.5914, 0.6165, 0.7885], ["Hf", 0.1754, 0.0511, 0.6636], ["O", 0.81, 0.9963, 0.6905], ["Hf", 0.6122, 0.4974, 0.6678], ["Hf", 0.8414, 0.7136, 0.881], ["O", 0.4831, 0.8826, 0.6952], ["O", 0.5071, 0.5082, 0.9648], ["O", 0.8342, 0.5551, 0.9088]]}, "structure_after_r2scan": {"lattice_angstrom": [[9.228, 5.328, 0.0], [-9.228, 5.328, 0.0], [0.0, 0.0, 45.579]], "sites_fractional": [["Si", 0.9922, 0.4988, 0.6013], ["Si", 0.166, 0.837, 0.6014], ["Si", 0.9983, 0.0002, 0.6011], ["Si", 0.1663, 0.3325, 0.6011], ["Si", 0.3265, 0.6635, 0.6029], ["Si", 0.3339, 0.1681, 0.6005], ["Si", 0.4957, 0.501, 0.6011], ["Si", 0.6654, 0.836, 0.6022], ["Si", 0.4994, 0.0003, 0.602], ["Si", 0.6672, 0.3366, 0.5993], ["Si", 0.8277, 0.668, 0.6019], ["Si", 0.8317, 0.1688, 0.6012], ["C", 0.1611, 0.6666, 0.5885], ["C", 0.3333, 0.001, 0.5873], ["C", 0.1649, 0.1659, 0.5874], ["C", 0.3304, 0.5002, 0.5874], ["C", 0.4971, 0.8314, 0.5884], ["C", 0.4997, 0.3354, 0.5874], ["C", 0.6635, 0.6689, 0.5879], ["C", 0.8324, 0.0017, 0.5879], ["C", 0.6653, 0.1684, 0.5874], ["C", 0.8314, 0.5038, 0.5868], ["C", 0.9973, 0.833, 0.5881], ["C", 0.999, 0.3351, 0.5881], ["Si", 0.1655, 0.6665, 0.5465], ["Si", 0.3335, 0.9999, 0.5461], ["Si", 0.1661, 0.1662, 0.546], ["Si", 0.333, 0.5005, 0.5462], ["Si", 0.4993, 0.8323, 0.5467], ["Si", 0.4999, 0.3335, 0.5459], ["Si", 0.6659, 0.6673, 0.5463], ["Si", 0.8331, 0.0002, 0.5463], ["Si", 0.666, 0.1665, 0.546], ["Si", 0.8335, 0.5013, 0.5457], ["Si", 0.9995, 0.8329, 0.5463], ["Si", 0.9999, 0.3338, 0.5463], ["C", 0.1667, 0.5, 0.5323], ["C", 0.3333, 0.8333, 0.5323], ["C", 0.1667, 1.0, 0.5323], ["C", 0.3333, 0.3333, 0.5323], ["C", 0.5, 0.6667, 0.5323], ["C", 0.5, 0.1667, 0.5323], ["C", 0.6667, 0.5, 0.5323], ["C", 0.8333, 0.8333, 0.5323], ["C", 0.6667, 1.0, 0.5323], ["C", 0.8333, 0.3333, 0.5323], ["C", 0.0, 0.6667, 0.5323], ["C", 0.0, 0.1667, 0.5323], ["Si", 0.1667, 0.5, 0.4908], ["Si", 0.3333, 0.8333, 0.4908], ["Si", 0.1667, 1.0, 0.4908], ["Si", 0.3333, 0.3333, 0.4908], ["Si", 0.5, 0.6667, 0.4908], ["Si", 0.5, 0.1667, 0.4908], ["Si", 0.6667, 0.5, 0.4908], ["Si", 0.8333, 0.8333, 0.4908], ["Si", 0.6667, 1.0, 0.4908], ["Si", 0.8333, 0.3333, 0.4908], ["Si", 0.0, 0.6667, 0.4908], ["Si", 0.0, 0.1667, 0.4908], ["C", 0.1667, 0.6667, 0.4769], ["C", 0.3333, 0.0, 0.4769], ["C", 0.1667, 0.1667, 0.4769], ["C", 0.3333, 0.5, 0.4769], ["C", 0.5, 0.8333, 0.4769], ["C", 0.5, 0.3333, 0.4769], ["C", 0.6667, 0.6667, 0.4769], ["C", 0.8333, 0.0, 0.4769], ["C", 0.6667, 0.1667, 0.4769], ["C", 0.8333, 0.5, 0.4769], ["C", 0.0, 0.8333, 0.4769], ["C", 0.0, 0.3333, 0.4769], ["Si", 0.1667, 0.6667, 0.4355], ["Si", 0.3333, 0.0, 0.4355], ["Si", 0.1667, 0.1667, 0.4355], ["Si", 0.3333, 0.5, 0.4355], ["Si", 0.5, 0.8333, 0.4355], ["Si", 0.5, 0.3333, 0.4355], ["Si", 0.6667, 0.6667, 0.4355], ["Si", 0.8333, 0.0, 0.4355], ["Si", 0.6667, 0.1667, 0.4355], ["Si", 0.8333, 0.5, 0.4355], ["Si", 0.0, 0.8333, 0.4355], ["Si", 0.0, 0.3333, 0.4355], ["C", 1.0, 0.5, 0.4218], ["C", 0.1667, 0.8333, 0.4218], ["C", 0.0, 0.0, 0.4218], ["C", 0.1667, 0.3333, 0.4218], ["C", 0.3333, 0.6667, 0.4218], ["C", 0.3333, 0.1667, 0.4218], ["C", 0.5, 0.5, 0.4218], ["C", 0.6667, 0.8333, 0.4218], ["C", 0.5, 1.0, 0.4218], ["C", 0.6667, 0.3333, 0.4218], ["C", 0.8333, 0.6667, 0.4218], ["C", 0.8333, 0.1667, 0.4218], ["Si", 1.0, 0.5, 0.3803], ["Si", 0.1667, 0.8333, 0.3803], ["Si", 0.0, 0.0, 0.3803], ["Si", 0.1667, 0.3333, 0.3803], ["Si", 0.3333, 0.6667, 0.3803], ["Si", 0.3333, 0.1667, 0.3803], ["Si", 0.5, 0.5, 0.3803], ["Si", 0.6667, 0.8333, 0.3803], ["Si", 0.5, 1.0, 0.3803], ["Si", 0.6667, 0.3333, 0.3803], ["Si", 0.8333, 0.6667, 0.3803], ["Si", 0.8333, 0.1667, 0.3803], ["C", 0.1667, 0.6667, 0.3664], ["C", 0.3333, 0.0, 0.3664], ["C", 0.1667, 0.1667, 0.3664], ["C", 0.3333, 0.5, 0.3664], ["C", 0.5, 0.8333, 0.3664], ["C", 0.5, 0.3333, 0.3664], ["C", 0.6667, 0.6667, 0.3664], ["C", 0.8333, 0.0, 0.3664], ["C", 0.6667, 0.1667, 0.3664], ["C", 0.8333, 0.5, 0.3664], ["C", 0.0, 0.8333, 0.3664], ["C", 0.0, 0.3333, 0.3664], ["H", 0.1667, 0.6667, 0.343], ["H", 0.3333, 0.0, 0.343], ["H", 0.1667, 0.1667, 0.343], ["H", 0.3333, 0.5, 0.343], ["H", 0.5, 0.8333, 0.343], ["H", 0.5, 0.3333, 0.343], ["H", 0.6667, 0.6667, 0.343], ["H", 0.8333, 0.0, 0.343], ["H", 0.6667, 0.1667, 0.343], ["H", 0.8333, 0.5, 0.343], ["H", 0.0, 0.8333, 0.343], ["H", 0.0, 0.3333, 0.343], ["Si", 0.0, 0.4917, 0.0], ["Si", 0.1664, 0.8301, 0.0014], ["Si", 0.0012, 0.0001, 0.0004], ["Si", 0.1727, 0.3364, 0.9986], ["Si", 0.3358, 0.6675, 0.0005], ["Si", 0.338, 0.1647, 0.0001], ["Si", 0.502, 0.5005, 0.9997], ["Si", 0.6694, 0.8325, 0.0003], ["Si", 0.501, 0.9961, 0.9992], ["Si", 0.6652, 0.3301, 0.9986], ["Si", 0.8356, 0.6622, 1.0], ["Si", 0.8372, 0.1708, 0.0003], ["C", 0.166, 0.6633, 0.0134], ["C", 0.3341, 0.9969, 0.0138], ["C", 0.1708, 0.1675, 0.0128], ["C", 0.3369, 0.5015, 0.0136], ["C", 0.5023, 0.8321, 0.0141], ["C", 0.5013, 0.3328, 0.0132], ["C", 0.6705, 0.6659, 0.0134], ["C", 0.835, 0.0015, 0.0131], ["C", 0.6668, 0.1657, 0.0131], ["C", 0.8334, 0.4951, 0.0133], ["C", 0.9997, 0.8312, 0.0139], ["C", 0.0049, 0.3314, 0.0145], ["Si", 0.1663, 0.6657, 0.0552], ["Si", 0.3335, 0.9994, 0.0552], ["Si", 0.1676, 0.1674, 0.0548], ["Si", 0.334, 0.5002, 0.055], ["Si", 0.5003, 0.8332, 0.0553], ["Si", 0.5002, 0.3332, 0.055], ["Si", 0.6673, 0.6664, 0.055], ["Si", 0.8335, 0.0005, 0.055], ["Si", 0.6664, 0.1667, 0.0548], ["Si", 0.8328, 0.4984, 0.0549], ["Si", 0.9995, 0.8327, 0.0553], ["Si", 0.0011, 0.3331, 0.0554], ["C", 0.1667, 0.5, 0.0689], ["C", 0.3333, 0.8333, 0.0689], ["C", 0.1667, 1.0, 0.0689], ["C", 0.3333, 0.3333, 0.0689], ["C", 0.5, 0.6667, 0.0689], ["C", 0.5, 0.1667, 0.0689], ["C", 0.6667, 0.5, 0.0689], ["C", 0.8333, 0.8333, 0.0689], ["C", 0.6667, 1.0, 0.0689], ["C", 0.8333, 0.3333, 0.0689], ["C", 0.0, 0.6667, 0.0689], ["C", 0.0, 0.1667, 0.0689], ["Si", 0.1667, 0.5, 0.1105], ["Si", 0.3333, 0.8333, 0.1105], ["Si", 0.1667, 1.0, 0.1105], ["Si", 0.3333, 0.3333, 0.1105], ["Si", 0.5, 0.6667, 0.1105], ["Si", 0.5, 0.1667, 0.1105], ["Si", 0.6667, 0.5, 0.1105], ["Si", 0.8333, 0.8333, 0.1105], ["Si", 0.6667, 1.0, 0.1105], ["Si", 0.8333, 0.3333, 0.1105], ["Si", 0.0, 0.6667, 0.1105], ["Si", 0.0, 0.1667, 0.1105], ["C", 0.1667, 0.6667, 0.1243], ["C", 0.3333, 0.0, 0.1243], ["C", 0.1667, 0.1667, 0.1243], ["C", 0.3333, 0.5, 0.1243], ["C", 0.5, 0.8333, 0.1243], ["C", 0.5, 0.3333, 0.1243], ["C", 0.6667, 0.6667, 0.1243], ["C", 0.8333, 0.0, 0.1243], ["C", 0.6667, 0.1667, 0.1243], ["C", 0.8333, 0.5, 0.1243], ["C", 0.0, 0.8333, 0.1243], ["C", 0.0, 0.3333, 0.1243], ["Si", 0.1667, 0.6667, 0.1657], ["Si", 0.3333, 0.0, 0.1657], ["Si", 0.1667, 0.1667, 0.1657], ["Si", 0.3333, 0.5, 0.1657], ["Si", 0.5, 0.8333, 0.1657], ["Si", 0.5, 0.3333, 0.1657], ["Si", 0.6667, 0.6667, 0.1657], ["Si", 0.8333, 0.0, 0.1657], ["Si", 0.6667, 0.1667, 0.1657], ["Si", 0.8333, 0.5, 0.1657], ["Si", 0.0, 0.8333, 0.1657], ["Si", 0.0, 0.3333, 0.1657], ["C", 1.0, 0.5, 0.1794], ["C", 0.1667, 0.8333, 0.1794], ["C", 0.0, 0.0, 0.1794], ["C", 0.1667, 0.3333, 0.1794], ["C", 0.3333, 0.6667, 0.1794], ["C", 0.3333, 0.1667, 0.1794], ["C", 0.5, 0.5, 0.1794], ["C", 0.6667, 0.8333, 0.1794], ["C", 0.5, 1.0, 0.1794], ["C", 0.6667, 0.3333, 0.1794], ["C", 0.8333, 0.6667, 0.1794], ["C", 0.8333, 0.1667, 0.1794], ["Si", 1.0, 0.5, 0.221], ["Si", 0.1667, 0.8333, 0.221], ["Si", 0.0, 0.0, 0.221], ["Si", 0.1667, 0.3333, 0.221], ["Si", 0.3333, 0.6667, 0.221], ["Si", 0.3333, 0.1667, 0.221], ["Si", 0.5, 0.5, 0.221], ["Si", 0.6667, 0.8333, 0.221], ["Si", 0.5, 1.0, 0.221], ["Si", 0.6667, 0.3333, 0.221], ["Si", 0.8333, 0.6667, 0.221], ["Si", 0.8333, 0.1667, 0.221], ["C", 0.1667, 0.6667, 0.2348], ["C", 0.3333, 0.0, 0.2348], ["C", 0.1667, 0.1667, 0.2348], ["C", 0.3333, 0.5, 0.2348], ["C", 0.5, 0.8333, 0.2348], ["C", 0.5, 0.3333, 0.2348], ["C", 0.6667, 0.6667, 0.2348], ["C", 0.8333, 0.0, 0.2348], ["C", 0.6667, 0.1667, 0.2348], ["C", 0.8333, 0.5, 0.2348], ["C", 0.0, 0.8333, 0.2348], ["C", 0.0, 0.3333, 0.2348], ["H", 0.1667, 0.6667, 0.2583], ["H", 0.3333, 0.0, 0.2583], ["H", 0.1667, 0.1667, 0.2583], ["H", 0.3333, 0.5, 0.2583], ["H", 0.5, 0.8333, 0.2583], ["H", 0.5, 0.3333, 0.2583], ["H", 0.6667, 0.6667, 0.2583], ["H", 0.8333, 0.0, 0.2583], ["H", 0.6667, 0.1667, 0.2583], ["H", 0.8333, 0.5, 0.2583], ["H", 0.0, 0.8333, 0.2583], ["H", 0.0, 0.3333, 0.2583], ["B", 0.2047, 0.3566, 0.756], ["O", 0.8112, 0.666, 0.6381], ["O", 0.5343, 0.3569, 0.8158], ["O", 0.9994, 0.9899, 0.6378], ["O", 0.7837, 0.0228, 0.8722], ["B", 0.7026, 0.0593, 0.785], ["Hf", 0.2022, 0.0014, 0.8753], ["O", 0.1535, 0.8241, 0.9644], ["O", 0.9089, 0.7019, 0.8007], ["O", 0.9752, 0.6713, 0.7446], ["O", 0.1185, 0.5839, 0.9088], ["O", 0.3366, 0.0232, 0.911], ["Hf", 0.6585, 0.5207, 0.9351], ["O", 0.6866, 0.5617, 0.8573], ["O", 0.2007, 0.6822, 0.6992], ["O", 0.8016, 0.0473, 0.8033], ["Hf", 0.1329, 0.815, 0.7156], ["O", 0.1856, 0.3625, 0.8977], ["O", 0.4208, 0.6556, 0.914], ["O", 0.6065, 0.0108, 0.9077], ["O", 0.988, 0.3208, 0.8492], ["O", 0.797, 0.4509, 0.6799], ["O", 0.6903, 0.362, 0.636], ["Hf", 0.3363, 0.2, 0.7251], ["O", 0.1297, 0.1622, 0.8639], ["Hf", 0.3363, 0.8364, 0.6619], ["O", 0.8218, 0.1675, 0.637], ["O", 0.6662, 0.83, 0.9644], ["O", 0.8475, 0.1987, 0.9646], ["O", 0.0652, 0.2522, 0.7518], ["O", 0.2927, 0.9779, 0.6911], ["B", 0.905, 0.0064, 0.791], ["Hf", 0.5474, 0.9832, 0.7341], ["Hf", 0.6829, 0.0268, 0.6646], ["O", 0.6898, 0.6633, 0.6912], ["Hf", 0.0742, 0.7403, 0.8258], ["O", 0.0102, 0.8521, 0.6887], ["Hf", 0.2359, 0.5085, 0.9308], ["O", 0.861, 0.9079, 0.7692], ["N", 0.237, 0.51, 0.762], ["B", 0.1808, 0.5552, 0.7827], ["N", 0.5046, 0.9912, 0.6394], ["B", 0.2628, 0.9192, 0.7659], ["O", 0.3167, 0.3305, 0.7537], ["O", 0.3467, 0.1492, 0.9634], ["B", 0.912, 0.3259, 0.9486], ["O", 0.8407, 0.6443, 0.9634], ["O", 0.0089, 0.8651, 0.8535], ["B", 0.6516, 0.0092, 0.8786], ["B", 0.8801, 0.5186, 0.7435], ["B", 0.165, 0.2324, 0.8914], ["N", 0.4993, 0.9901, 0.9617], ["Hf", 0.8076, 0.7022, 0.7672], ["O", 0.0216, 0.063, 0.8083], ["Hf", 0.5795, 0.3532, 0.8636], ["O", 0.7309, 0.3099, 0.8665], ["O", 0.2632, 0.9157, 0.7959], ["N", 0.5069, 0.3377, 0.6993], ["O", 0.2558, 0.8682, 0.8512], ["O", 0.1875, 0.3567, 0.9632], ["B", 0.8246, 0.4316, 0.6515], ["O", 0.1363, 0.6076, 0.8023], ["Hf", 0.4338, 0.0107, 0.8286], ["Hf", 0.9385, 0.4192, 0.8806], ["Hf", 0.0177, 0.6494, 0.9369], ["O", 0.1794, 0.8567, 0.6379], ["Hf", 0.1999, 0.4702, 0.6671], ["O", 0.3393, 0.677, 0.9642], ["O", 0.3328, 0.1689, 0.6362], ["O", 0.9733, 0.6009, 0.8574], ["O", 0.0239, 0.3435, 0.6894], ["O", 0.3153, 0.8463, 0.7483], ["Hf", 0.5224, 0.1408, 0.9331], ["O", 0.9577, 0.4813, 0.6382], ["N", 0.9952, 0.4727, 0.9618], ["O", 0.5449, 0.3418, 0.9077], ["O", 0.0112, 0.9986, 0.9648], ["O", 0.3494, 0.525, 0.6981], ["N", 0.8897, 0.3974, 0.7374], ["O", 0.4914, 0.497, 0.6368], ["O", 0.5582, 0.9886, 0.8562], ["Hf", 0.9179, 0.2344, 0.7228], ["O", 0.7417, 0.0891, 0.7561], ["Hf", 0.1651, 0.0035, 0.9413], ["O", 0.1705, 0.329, 0.6368], ["Hf", 0.6693, 0.3196, 0.7179], ["O", 0.0556, 0.8378, 0.9095], ["O", 0.1819, 0.1431, 0.9104], ["Hf", 0.3533, 0.661, 0.7264], ["O", 0.3956, 0.1475, 0.8527], ["O", 0.5725, 0.0378, 0.7941], ["O", 0.6846, 0.8547, 0.639], ["O", 0.5327, 0.7956, 0.7461], ["O", 0.8962, 0.3106, 0.9189], ["B", 0.5705, 0.473, 0.8023], ["Hf", 0.5263, 0.8328, 0.938], ["O", 0.697, 0.1499, 0.7028], ["Hf", 0.8289, 0.8318, 0.6689], ["O", 0.652, 0.3259, 0.9616], ["Hf", 0.9439, 0.1263, 0.8433], ["O", 0.1975, 0.9781, 0.7489], ["O", 0.7365, 0.4974, 0.747], ["O", 0.1879, 0.1653, 0.6962], ["O", 0.5016, 0.1516, 0.7401], ["O", 0.7196, 0.6942, 0.9109], ["N", 0.3, 0.6542, 0.6402], ["O", 0.6105, 0.5902, 0.7884], ["Hf", 0.1802, 0.0437, 0.6634], ["O", 0.8212, 0.9919, 0.6903], ["Hf", 0.614, 0.4872, 0.6679], ["Hf", 0.8549, 0.6994, 0.8803], ["O", 0.4898, 0.8738, 0.6949], ["O", 0.513, 0.5055, 0.9638], ["O", 0.8474, 0.542, 0.9093]]}, "definitions": "The barrier for holes is the channel's valence edge less the insulator's, and that for electrons is the insulator's conduction edge less the channel's. By our own rule, the glass's valence edge passes over one filled level for every 20 anions, which in oxides usually puts it 0.2 to 0.7 eV under the highest, and with nitrogen can put it further. Its conduction edge passes over up to as many empty levels that are spread over fewer than ten atoms.", "run_times": ["r²SCAN and HSE06 on the channel's crystal (8 atoms): 8 s on 16 vCPUs (Intel Xeon).", "melt, quench and vibrations of the glass with PET-MAD, 6 runs (110 atoms): 1,158 to 2,225 s each on 4 vCPUs (AMD EPYC, Intel Xeon).", "r²SCAN relaxation of the glass in the DFT code, 6 runs (110 atoms): 190 to 702 s each on 16 vCPUs (AMD EPYC, Intel Xeon).", "levels of the glass in the DFT code, once with HSE06 and twice with dielectric-dependent PBE0, 6 runs (110 atoms): 440 to 835 s each on 16 vCPUs (AMD EPYC, Intel Xeon).", "melt and quench of the insulator on the channel with PET-MAD, 10 runs (282 atoms): 1,174 to 3,328 s each on 16 vCPUs (AMD EPYC).", "r²SCAN relaxation of the stack in the DFT code, 10 runs (378 atoms): 289 to 834 s each on 16 vCPUs (AMD EPYC, Intel Xeon)."]}